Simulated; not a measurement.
{"material": "GaN with In on 8.33% of the cation sites, as a (0001) film at 0% biaxial strain", "wanted": "its permittivity, stiffness and piezoelectric constants", "series": ["GaN with 4 X on cation sites, in a cell of 48 formula units, as a film at 0% strain: the element X changes", "GaN with n In on cation sites, in a cell of 48 formula units, as a film at 0% strain: the number n changes", "GaN with 4 In on cation sites, in a cell of 48 formula units, as a film: the strain changes"], "method": "Plane-wave PAW DFT in our DFT code, at 0 K, in a neutral periodic cell of 48 formula units, Ga44In4N48, with a smooth cutoff centred at 570 eV (510 in HSE06). Structures were searched with the learned potential PET-MAD, and relaxed on the forces of r²SCAN+rVV10. The cations are in one fixed quasi-random arrangement. The film is a bulk cell with no surfaces, whose plane is held at this strain from the same composition's stress-free wurtzite phase (positive is tensile). Its height is free. Values in r²SCAN, PBEsol and LDA are each relaxed again in that functional, on its own lattice. Gaps are between the last filled and the first empty level on four k-points that include Γ, after a search for lower electronic states, and HSE06's are on the r²SCAN+rVV10 structures. Optical permittivities and Born charges are by perturbation theory, on k-points that our DFT code refines. The ions' harmonic response, the stiffness and the Berry phases are by finite differences on a shifted 2×2×2 k-mesh.", "definitions": "Permittivities are relative and at fixed strain, stiffnesses are at fixed field, and piezoelectric constants are the proper ones. All are those of one domain, with no part from moving walls, hopping defects or a change of phase. Axis 3 is c, from a cation to the anion that it bonds along c, and the tensors are averaged about it. d33f = e33/C33 and e31f = e31 − e33·C13/C33 are a clamped film's, kt² = e33²/(e33² + ε₀·ε33·C33), and the sound speed is the longitudinal one at open circuit. Stiffnesses are the slopes of the stress in the strained state, and C13 is that of σ3. The effective polar frequency is that at which one vibration with all the Born charges' strength would give the ions' part of the permittivity. The shifts are means along axis 3, for a field or a strain along it, and linearity is tested only there. Coordinations are Hoppe's effective ones.", "known_errors": ["Mean errors of r²SCAN+rVV10 against measurements at room temperature, with marks that were set beforehand: undoped wurtzites' stiffness, 5% on 15 values (mark 10%); undoped wurtzites' piezoelectric constants, 17% on 6 values (mark 20%); undoped wurtzites' static permittivity, 8% on 5 values (mark 15%); d33 in wurtzite alloys other than AlScN, 57% on 4 values (mark 30%), which misses; their gain in d33, 37% on 6 changes with doping (mark 50%); wurtzites' optical permittivity, 12% on 11 values (mark 10%) and 37% on 5 changes with doping (mark 50%), which misses.", "For GaN alone, the sizes were off by these amounts: static permittivity +0 to +1% (2 values); stiffness −2 to +5% (5 values); optical permittivity +1% (1 value).", "Most alloys' measured values are films' or resonators', and laboratories differ by up to about half, so that error may not all be the method's. Strained films, GaN's piezoelectric constants and hosts other than AlN, GaN and ZnO weren't checked against measurements.", "Against denser k-meshes, in three alloys, the semilocal permittivities, stiffnesses and e33 moved by 0.2% at most, and the shears' e by under 2%.", "In 8 polar cells VASP, along our DFT code's patterns of shifts, differed on average by 12.6% in the ions' part of ε33, 1.2% in e33 and 0.3% in C33.", "In 12 nitride alloys, the standard deviation between two or three quasi-random arrangements was 0 to 8% in e33, 1 to 12% in d33f and 0 to 5% in ε33."], "phases": {"wurtzite": {"static_permittivity_33": {"r²SCAN+rVV10": 10.87, "r²SCAN": 10.97, "PBEsol": 11.57, "LDA": 11.05}, "static_permittivity_11": {"r²SCAN+rVV10": 9.82, "r²SCAN": 9.89, "PBEsol": 10.44, "LDA": 10.01}, "optical_permittivity_33": {"r²SCAN+rVV10": 5.72, "r²SCAN": 5.71, "PBEsol": 6.25, "LDA": 6.02}, "optical_permittivity_11": {"r²SCAN+rVV10": 5.55, "r²SCAN": 5.54, "PBEsol": 6.06, "LDA": 5.84}, "e33_C_per_m2": {"r²SCAN+rVV10": 0.85, "r²SCAN": 0.78, "PBEsol": 0.79, "LDA": 0.86}, "e31_C_per_m2": {"r²SCAN+rVV10": -0.46, "r²SCAN": -0.43, "PBEsol": -0.45, "LDA": -0.48}, "e15_C_per_m2": {"r²SCAN+rVV10": -0.33, "r²SCAN": -0.3, "PBEsol": -0.3, "LDA": -0.33}, "d33f_pm_per_V": {"r²SCAN+rVV10": 2.21, "r²SCAN": 2.06, "PBEsol": 2.19, "LDA": 2.21}, "e31f_C_per_m2": {"r²SCAN+rVV10": -0.68, "r²SCAN": -0.62, "PBEsol": -0.65, "LDA": -0.71}, "thickness_coupling_kt2_percent": {"r²SCAN+rVV10": 1.9, "r²SCAN": 1.6, "PBEsol": 1.7, "LDA": 1.9}, "C33_GPa": {"r²SCAN+rVV10": 382, "r²SCAN": 377, "PBEsol": 362, "LDA": 388}, "C11_GPa": {"r²SCAN+rVV10": 348, "r²SCAN": 344, "PBEsol": 328, "LDA": 350}, "C12_GPa": {"r²SCAN+rVV10": 135, "r²SCAN": 130, "PBEsol": 126, "LDA": 136}, "C13_GPa": {"r²SCAN+rVV10": 99, "r²SCAN": 95, "PBEsol": 93, "LDA": 101}, "C44_GPa": {"r²SCAN+rVV10": 91, "r²SCAN": 92, "PBEsol": 86, "LDA": 91}, "sound_speed_along_c_km_per_s": {"r²SCAN+rVV10": 7.89, "r²SCAN": 7.86, "PBEsol": 7.69, "LDA": 7.86}, "gap_eV": {"r²SCAN+rVV10": 2.05, "r²SCAN": 2.05, "PBEsol": 1.6, "LDA": 1.81, "HSE06": 2.93}, "lattice_constants_A": {"r²SCAN+rVV10": [3.207, 5.217], "r²SCAN": [3.214, 5.229], "PBEsol": [3.212, 5.229], "LDA": [3.182, 5.183]}, "what_explains_them_in_r²SCAN+rVV10": {"c_over_a": 1.627, "mean_u": 0.377, "least_and_most_buckling_of_a_column_A": [0.56, 0.68], "volume_per_cation_site_A3": 23.23, "density_g_per_cm3": 6.254, "by_element": {"Ga": {"coordination": 4.0, "bond_A": 1.948, "bader_charge_e": 1.66, "born_charge_11_33_e": [2.65, 2.78], "shift_against_N_pm_per_MV_per_cm": 0.23, "shift_against_N_pm_per_percent_of_strain": 0.81}, "In": {"coordination": 4.0, "bond_A": 2.113, "bader_charge_e": 1.58, "born_charge_11_33_e": [2.75, 2.91], "shift_against_N_pm_per_MV_per_cm": 0.3, "shift_against_N_pm_per_percent_of_strain": 1.64}, "N": {"coordination": 3.9, "bond_A": 1.957, "bader_charge_e": -1.66, "born_charge_11_33_e": [-2.66, -2.79]}}, "mean_stress_in_the_plane_GPa": 0.0, "effective_polar_frequency_11_33_per_cm": [546, 523], "ions'_part_of_the_permittivity_33": {"linear": 5.15, "between fields of ±1 MV/cm": 5.16}, "with_the_ions_clamped": {"e33_C_per_m2": -0.86, "C33_GPa": 449}, "ions'_part_of_e33_C_per_m2": {"linear": 1.71, "between strains of ±0.5%": 1.71}}}}, "changes": {"from": "GaN with In on 8.33% of the cation sites, stress-free", "the wurtzite phase's static permittivity along c": {"r²SCAN+rVV10": 0.0, "r²SCAN": 0.0, "PBEsol": 0.0, "LDA": 0.0, "methods_agree_on_the_sign": "too close to tell"}, "the wurtzite phase's e33, in C/m²": {"r²SCAN+rVV10": 0.01, "r²SCAN": 0.0, "PBEsol": 0.0, "LDA": 0.0, "methods_agree_on_the_sign": "too close to tell"}, "the wurtzite phase's d33 with its plane clamped, in pm/V": {"r²SCAN+rVV10": 0.0, "r²SCAN": 0.0, "PBEsol": 0.0, "LDA": 0.0, "methods_agree_on_the_sign": "too close to tell"}, "the wurtzite phase's thickness coupling kt², in %": {"r²SCAN+rVV10": 0.0, "r²SCAN": 0.0, "PBEsol": 0.0, "LDA": 0.0, "methods_agree_on_the_sign": "too close to tell"}, "the wurtzite phase's C33, in GPa": {"r²SCAN+rVV10": 0, "r²SCAN": 0, "PBEsol": 0, "LDA": 0, "methods_agree_on_the_sign": "too close to tell"}}, "r²SCAN+rVV10_structure_of_the_wurtzite_phase": {"cell_A": [[9.62, 0.0, 0.0], [0.0, 11.108, 0.0], [0.0, 0.0, 10.434]], "fractional_positions": {"Ga": "0.9993 0.0013 0.9999; 0.1656 0.2501 0.9996; 0.0010 0.1667 0.2500; 0.1628 0.4161 0.2471; 0.9963 0.9999 0.4998; 0.1627 0.2510 0.5000; 0.9999 0.1670 0.7494; 0.1624 0.4170 0.7536; 0.9987 0.5004 0.9999; 0.1650 0.7498 0.0003; 0.0018 0.6668 0.2499; 0.1633 0.9161 0.2465; 0.9960 0.4991 0.5000; 0.1621 0.7514 0.4997; 0.0005 0.6660 0.7495; 0.1633 0.9163 0.7538; 0.3326 0.0001 0.0006; 0.5005 0.2474 0.0036; 0.3310 0.1689 0.2475; 0.5021 0.4121 0.2477; 0.5041 0.2472 0.4965; 0.3315 0.1647 0.7529; 0.3314 0.5011 0.0048; 0.4985 0.7511 0.9969; 0.3306 0.6714 0.2478; 0.5003 0.9190 0.2467; 0.5025 0.7521 0.5039; 0.3297 0.6710 0.7531; 0.5014 0.9168 0.7535; 0.6679 0.0002 0.9998; 0.8336 0.2493 0.9995; 0.6685 0.1649 0.2497; 0.8357 0.4126 0.2499; 0.6712 0.9985 0.4995; 0.8336 0.2489 0.4995; 0.6683 0.1626 0.7493; 0.8368 0.4158 0.7503; 0.6690 0.4984 0.0008; 0.8362 0.7517 0.9971; 0.8363 0.9193 0.2494; 0.6734 0.4987 0.5012; 0.8354 0.7508 0.5033; 0.6696 0.6690 0.7504; 0.8350 0.9174 0.7502", "In": "0.3326 0.0001 0.4990; 0.5007 0.4145 0.7524; 0.3318 0.5015 0.4946; 0.6670 0.6677 0.2499", "N": "0.0004 0.0028 0.1866; 0.1651 0.2507 0.1861; 0.9990 0.1650 0.4383; 0.1513 0.4116 0.4323; 0.0002 0.0012 0.6881; 0.1670 0.2507 0.6889; 0.9999 0.1669 0.9369; 0.1657 0.4169 0.9413; 0.9980 0.5009 0.1870; 0.1647 0.7500 0.1865; 0.9983 0.6647 0.4385; 0.1520 0.9124 0.4323; 0.9998 0.4998 0.6880; 0.1644 0.7523 0.6880; 0.0005 0.6659 0.9366; 0.1651 0.9165 0.9411; 0.3312 0.0015 0.1900; 0.5006 0.2457 0.1896; 0.3317 0.1804 0.4329; 0.5150 0.4115 0.4355; 0.3316 0.9975 0.7024; 0.4998 0.2352 0.6829; 0.3330 0.1674 0.9405; 0.4989 0.4158 0.9549; 0.3331 0.5008 0.1943; 0.4885 0.7570 0.1813; 0.3335 0.6832 0.4338; 0.5140 0.9123 0.4329; 0.3201 0.5072 0.6969; 0.4993 0.7504 0.6920; 0.3318 0.6671 0.9401; 0.5008 0.9181 0.9400; 0.6685 0.9997 0.1868; 0.8348 0.2475 0.1875; 0.6697 0.1636 0.4371; 0.8343 0.4141 0.4372; 0.6680 0.9972 0.6878; 0.8329 0.2494 0.6878; 0.6668 0.1666 0.9376; 0.8342 0.4154 0.9375; 0.6694 0.4877 0.1853; 0.8466 0.7573 0.1828; 0.6682 0.6661 0.4528; 0.8341 0.9150 0.4374; 0.6797 0.5054 0.6869; 0.8361 0.7520 0.6906; 0.6674 0.6666 0.9401; 0.8339 0.9180 0.9371"}}, "run_times": ["one phase's search with PET-MAD, and its r²SCAN+rVV10 relaxations in our DFT code (96 atoms): 169 s on 4 vCPUs (AMD EPYC).", "one phase's search with PET-MAD, and its r²SCAN+rVV10 relaxations in our DFT code (96 atoms): 137 s on 8 vCPUs (AMD EPYC).", "one phase's r²SCAN+rVV10 relaxations in our DFT code as a clamped film, with starts and steps from PET-MAD (96 atoms): 109 s on 8 vCPUs (Intel Xeon).", "r²SCAN+rVV10 relaxations and responses to fields and strains, for 1 phase, in our DFT code (96 atoms): 3,263 s on 16 vCPUs (AMD EPYC).", "the phases relaxed again in r²SCAN, in our DFT code, with steps from PET-MAD (96 atoms): 56 s on 8 vCPUs (AMD EPYC).", "r²SCAN relaxations and responses to fields and strains, for 1 phase, in our DFT code (96 atoms): 3,518 s on 16 vCPUs (AMD EPYC).", "the phases relaxed again in PBEsol, in our DFT code, with steps from PET-MAD (96 atoms): 98 s on 8 vCPUs (Intel Xeon).", "PBEsol relaxations and responses to fields and strains, for 1 phase, in our DFT code (96 atoms): 1,851 s on 16 vCPUs (AMD EPYC).", "the phases relaxed again in LDA, in our DFT code, with steps from PET-MAD (96 atoms): 56 s on 8 vCPUs (AMD EPYC).", "LDA relaxations and responses to fields and strains, for 1 phase, in our DFT code (96 atoms): 4,324 s on 16 vCPUs (Intel Xeon).", "HSE06 single points in our DFT code, with a search for lower electronic states (96 atoms): 424 s on 16 vCPUs (Intel Xeon)."]}